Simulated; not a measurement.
{"formula": "La3MnWO6S3", "space_group": "P6_3/m", "property": "band gap", "method": {"name": "HSE06, without phonons or spin–orbit coupling, but for the values that name the coupling", "program": "dft", "known_error": "In our tests on 44 magnetic insulators of 3d metals, HSE06 missed the measured gap, mostly an edge of absorption, by 0.7 eV on average, and was usually too wide."}, "notes": ["Whether the gap is direct is judged in the zone of the magnetic cell, which is twice as large as the crystal's primitive cell and folds its bands.", "HSE06 can hold up moments and open a false gap in a compound that is really a metal, as many with one d electron or a mixed valence are.", "That is with the moments along c, and is only an estimate, since a magnet's band edges may be other states in the two methods.", "The remaining notes are on the crystal's structure and ground state.", "r²SCAN can choose the wrong magnetic order, or give one to a crystal that really has none."], "values": {"band_gap_eV": 0.8, "gap_type": "indirect, but nearly direct", "least_direct_gap_eV": 0.82, "band_gap_with_spin_orbit_eV": 0.8}, "structure": {"cell": {"a": 9.466, "c": 5.554}, "sites": [["La", "6h", 0.4081, 0.0888, 0.25], ["Mn", "2b", 0, 0, 0], ["W", "2c", "1/3", "2/3", 0.25], ["O", "12i", 0.1631, 0.5288, 0.0267], ["S", "6h", 0.0447, 0.8179, 0.25]], "relaxed_in": "r²SCAN", "starting_structure": "a calculated one from the Alexandria database"}, "ground_state": {"method": "r²SCAN", "program": "dft", "energy_above_hull_meV_per_atom": 0, "band_gap_eV": 0.4, "band_gap_with_spin_orbit_eV": 0.4, "magnetic_order": "antiferromagnetic"}, "notes_on_the_results": {"notes": ["Spin–orbit coupling doesn't change the gap in r²SCAN on this structure, and so is taken not to change HSE06's."]}, "run_times": {"this_property": ["HSE06 single point with band energies, 2 runs (56 atoms, 6 k-points, bands at 5 k-points, spin-polarised): 4.5 to 4.9 min each on 32 vCPUs (AMD EPYC).", "PBEsol+U single point, 6 runs (56 atoms, 4 k-points, spin-polarised): 32 to 47 s each on 4 vCPUs (AMD EPYC), summing to 4.2 min.", "PBEsol+U search for the lowest filling of the orbitals (56 atoms, 4 k-points, spin-polarised, light settings): 3.7 min on 4 vCPUs (AMD EPYC).", "Together these used 5.6 vCPU-hours."]}}